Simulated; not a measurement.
{"material": "amorphous SiO₂/largely crystalline HfO₂ with an oxide layer of 75% Al and 25% Y", "family": "dipole layers between amorphous silica and largely crystalline hafnia", "design": {"dopant": "Al", "codopant": "Y", "share": 25}, "added_cations_1e14_per_cm2": {"Al": 5.44, "Y": 1.81}, "method": "Learned potentials made this structure. NEP89 quenched the two films, and PET-MAD relaxed them, and then, with every mass set to 25 u, melted the middle of the stack at 5000 K, held it at 3200 K for 4.5 ps, cooled it to 1400 K in 9 ps and then to 100 K, and relaxed it. r²SCAN at 500 eV (PAW, Γ point, dipole correction) then relaxed it for up to 12 steps, towards 0.12 eV/Å. Atoms tagged 0 stayed where the potentials put them, and those tagged 2 moved as one body. The undoped stacks' and crystalline oxides' values were calculated beforehand in the DFT code, with the same PAW files. A threshold shift is the vacuum step of a blank, which is the same stack with a layer of HfO₂, less this stack's.", "check_against_measurements": "This method missed its check: for six elements, differences between mean shifts were 0.32 V off, where 0.25 was allowed and predicting no change gives 0.44. That supports a large change's direction, and not its size. The other quantities are unchecked. Measured with Al alone, in other stacks: +40 mV for each 10¹⁴/cm² (Suarez-Segovia et al., IEEE Electron Device Letters), and +0.12 V for 0.56 nm of its oxide (Zheng et al., IEEE Transactions on Electron Devices, 2022). Measured with Y alone, in other stacks: −0.14 V for 0.1 nm of its oxide, and −0.22 V for 0.7 nm (Zheng et al., IEEE Transactions on Electron Devices, 2022).", "limits": "There is no silicon channel, gate metal or fixed charge, and the layer was put at the interface by hand. The potentials have no explicit long-range electrostatics. PET-MAD's energies favour large dipoles more than r²SCAN's do, so it probably exaggerates differences between layers. The slab's free faces can set its gap. The melt's height is fixed by an assumed volume for each oxide, which the added thickness mostly repeats.", "note": "This is one small glass. Its step scatters from glass to glass by 0.6 to 1.2 V, depending on the layer, so only the mean of many is a prediction. A state's shares are as the DFT code divides it among the atoms, and another division would give other shares.", "zero_of_the_shifts": "The blank only adds HfO₂ to HfO₂, which should shift nothing, yet its vacuum step lies 0.26 ± 0.05 V from that of the stack with no layer, for an unknown cause. So the zero of these shifts is unsure by about that much, and those from the blank were mostly more negative than the measured ones. This layer's mean shift is negative from the blank and positive from the stack with no layer, so the calculation doesn't show which way it moves a threshold.", "threshold_shift_of_all_cells_V": {"mean": -0.074, "standard_error": 0.081, "cells": 128, "mean_from_the_stack_with_no_layer": 0.19}, "r2SCAN": {"vacuum_step_hafnia_less_silica_eV": -1.86, "slab_gap_eV": 4.187, "highest_filled_state_shares": {"O": 0.94, "Si": 0.02, "Hf": 0.02, "Al": 0.01, "Y": 0.0}, "lowest_empty_state_shares": {"O": 0.4, "Si": 0.0, "Hf": 0.6, "Al": 0.0, "Y": 0.0}, "threshold_shift_V": 0.57, "largest_force_left_eV_per_angstrom": 0.256, "dopants": {"Al": {"effective_coordination_number": 4.28, "oxygen_bond_angstrom": 1.809, "share_of_its_oxygens_on_Si": 0.33, "share_of_its_oxygens_on_Hf": 0.48}, "Y": {"effective_coordination_number": 5.65, "oxygen_bond_angstrom": 2.306, "share_of_its_oxygens_on_Si": 0.25, "share_of_its_oxygens_on_Hf": 0.5}}, "Si_O_Si_bridges": 44, "oxygens_on_one_Si": 8, "O_O_bonds": 0}, "structure_from_the_learned_potentials": {"cell_angstrom": [10.5, 10.5, 29.0], "elements": "O Si O Si O O O Si Si Si Si O O O O O O O Si O O O O O O O O Si Si O O O Si Si Si Si O O O O O Si O Si Si O O Si O O O Si Si Si O O Si O O O O O O O O O O Si Si O O Si O O O Hf Hf O O O O Hf Hf O O Hf O O O Hf Hf O Hf O O O O O O Hf Hf Hf O Hf Hf O O O O O O O O O Hf Hf Hf O O O O Hf Hf O O O Hf O O Hf O Hf Hf O Hf O O O O Hf O O O O O Al O O Al Al O O Al O O Al Y O Al O O O Y O", "tags": "00011100100010000111001100100010110000110000111000011111110011111011111012211122112222122111112111222211121111111112222122222211112121212212222211111111111111111111", "positions_angstrom": [[5.39, 8.342, 6.014], [2.246, 3.444, 6.098], [2.34, 6.485, 8.082], [3.536, 8.889, 11.176], [9.132, 5.131, 10.913], [7.323, 10.278, 14.927], [1.194, 2.421, 5.381], [0.856, 8.887, 6.597], [7.868, 4.319, 10.266], [4.861, 2.137, 6.713], [2.404, 6.354, 6.453], [0.125, 1.775, 7.706], [9.684, 9.576, 10.45], [1.341, 10.381, 6.159], [5.27, 7.155, 8.33], [6.27, 3.005, 6.725], [5.158, 4.375, 8.573], [3.299, 3.693, 10.062], [2.019, 1.134, 11.287], [5.706, 6.947, 12.124], [3.773, 2.955, 5.806], [7.704, 4.504, 8.609], [8.883, 10.273, 12.829], [4.059, 4.694, 12.292], [3.962, 6.274, 6.085], [1.108, 8.76, 8.194], [2.472, 8.044, 10.292], [6.443, 4.4, 7.578], [5.823, 9.786, 6.628], [7.312, 9.922, 6.039], [7.296, 0.273, 10.42], [1.628, 7.661, 5.858], [5.574, 5.354, 12.28], [6.942, 1.687, 11.102], [0.986, 2.712, 8.686], [5.941, 8.342, 9.186], [6.418, 5.698, 6.586], [5.719, 9.681, 8.257], [3.164, 10.491, 11.14], [0.166, 8.38, 12.562], [4.353, 1.982, 8.264], [0.433, 1.247, 6.202], [5.031, 0.62, 6.155], [8.786, 10.09, 6.592], [10.167, 9.785, 11.977], [4.978, 8.707, 10.461], [3.374, 8.386, 12.73], [1.553, 7.498, 9.096], [9.752, 8.802, 6.329], [9.444, 0.815, 5.74], [1.853, 4.984, 5.763], [2.804, 3.939, 11.57], [0.184, 5.121, 10.404], [3.291, 7.787, 14.249], [0.779, 0.456, 12.066], [2.62, 4.436, 16.28], [8.006, 0.736, 13.792], [5.521, 2.293, 10.546], [0.121, 3.906, 9.333], [8.699, 10.322, 8.207], [7.515, 8.312, 9.547], [6.534, 4.722, 11.125], [6.091, 5.311, 13.88], [0.394, 6.582, 9.754], [1.533, 1.704, 9.845], [2.088, 3.343, 7.697], [1.392, 4.79, 11.494], [8.303, 9.761, 9.655], [4.628, 3.075, 9.41], [8.079, 2.74, 10.601], [6.981, 1.504, 12.74], [5.295, 6.881, 6.728], [6.125, 9.432, 18.083], [7.755, 0.624, 23.615], [7.427, 9.374, 21.802], [4.675, 5.961, 19.497], [7.307, 0.642, 18.388], [3.488, 7.661, 19.892], [10.196, 0.629, 23.564], [4.898, 9.381, 21.606], [6.024, 7.68, 19.961], [10.165, 2.228, 16.139], [1.065, 4.124, 22.091], [2.504, 4.123, 23.617], [4.945, 7.629, 23.564], [8.901, 5.874, 23.191], [8.84, 7.649, 19.492], [7.755, 4.124, 23.619], [2.178, 2.374, 21.803], [9.992, 2.451, 19.51], [7.266, 7.646, 18.262], [8.979, 1.739, 14.628], [7.268, 4.127, 18.19], [6.072, 0.616, 19.992], [2.505, 0.623, 23.617], [2.324, 8.701, 15.195], [0.05, 6.436, 14.849], [0.842, 0.57, 19.732], [7.427, 2.376, 21.804], [3.65, 5.874, 23.192], [3.65, 9.373, 23.19], [6.315, 4.126, 22.092], [5.977, 4.146, 19.931], [10.093, 5.758, 19.398], [9.979, 9.335, 19.363], [2.177, 9.374, 21.802], [3.483, 4.307, 19.264], [6.181, 5.914, 18.133], [0.022, 4.042, 15.517], [0.766, 4.096, 20.013], [8.748, 2.242, 17.635], [7.513, 7.578, 16.253], [6.156, 2.329, 18.094], [1.175, 5.747, 18.057], [4.633, 2.478, 19.46], [1.064, 0.624, 22.091], [8.901, 2.375, 23.192], [10.196, 4.13, 23.561], [10.15, 2.382, 21.607], [0.803, 7.643, 19.917], [7.756, 7.624, 23.616], [1.065, 7.625, 22.089], [8.9, 9.374, 23.191], [2.505, 7.623, 23.615], [10.149, 9.384, 21.605], [10.148, 5.883, 21.605], [4.644, 9.435, 19.528], [0.711, 8.935, 17.685], [8.592, 9.622, 17.605], [2.221, 7.592, 18.336], [2.177, 5.873, 21.802], [2.197, 0.747, 18.192], [6.314, 7.624, 22.091], [3.575, 0.711, 19.77], [6.314, 0.624, 22.09], [8.787, 5.665, 17.748], [7.428, 5.874, 21.805], [10.196, 7.63, 23.561], [8.772, 4.04, 19.642], [3.65, 2.374, 23.193], [4.9, 2.38, 21.608], [4.945, 4.128, 23.563], [4.946, 0.626, 23.563], [4.898, 5.883, 21.607], [9.881, 9.026, 15.19], [6.351, 7.182, 13.731], [0.831, 2.683, 17.938], [3.789, 6.541, 17.618], [8.25, 9.139, 15.879], [2.188, 4.007, 17.989], [8.127, 7.261, 13.848], [8.82, 0.604, 19.701], [0.923, 9.424, 15.944], [2.51, 2.445, 12.17], [4.888, 7.591, 14.751], [1.358, 5.318, 15.328], [4.638, 5.448, 15.855], [6.844, 4.369, 16.251], [9.845, 7.735, 13.916], [3.313, 2.334, 17.86], [2.767, 6.233, 14.512], [1.042, 0.666, 16.289], [8.505, 5.57, 15.518], [3.192, 9.463, 18.006]]}, "structure_after_r2SCAN": {"cell_angstrom": [10.5, 10.5, 29.0], "elements": "O Si O Si O O O Si Si Si Si O O O O O O O Si O O O O O O O O Si Si O O O Si Si Si Si O O O O O Si O Si Si O O Si O O O Si Si Si O O Si O O O O O O O O O O Si Si O O Si O O O Hf Hf O O O O Hf Hf O O Hf O O O Hf Hf O Hf O O O O O O Hf Hf Hf O Hf Hf O O O O O O O O O Hf Hf Hf O O O O Hf Hf O O O Hf O O Hf O Hf Hf O Hf O O O O Hf O O O O O Al O O Al Al O O Al O O Al Y O Al O O O Y O", "tags": "00011100100010000111001100100010110000110000111000011111110011111011111012211122112222122111112111222211121111111112222122222211112121212212222211111111111111111111", "positions_angstrom": [[5.39, 8.342, 6.014], [2.246, 3.444, 6.098], [2.34, 6.485, 8.082], [3.523, 8.902, 11.156], [9.146, 5.115, 10.933], [7.28, 10.381, 14.825], [1.194, 2.421, 5.381], [0.856, 8.887, 6.597], [7.864, 4.347, 10.264], [4.861, 2.137, 6.713], [2.404, 6.354, 6.453], [0.125, 1.775, 7.706], [9.703, 9.617, 10.38], [1.341, 10.381, 6.159], [5.27, 7.155, 8.33], [6.27, 3.005, 6.725], [5.158, 4.375, 8.573], [3.289, 3.748, 10.068], [2.017, 1.169, 11.296], [5.687, 7.022, 12.246], [3.773, 2.955, 5.806], [7.704, 4.504, 8.609], [8.794, 10.215, 12.684], [4.095, 4.72, 12.321], [3.962, 6.274, 6.085], [1.108, 8.76, 8.194], [2.478, 8.049, 10.27], [6.443, 4.4, 7.578], [5.823, 9.786, 6.628], [7.312, 9.922, 6.039], [7.266, 0.296, 10.341], [1.628, 7.661, 5.858], [5.607, 5.432, 12.284], [6.888, 1.7, 11.018], [0.986, 2.712, 8.686], [5.941, 8.342, 9.186], [6.418, 5.698, 6.586], [5.719, 9.681, 8.257], [3.137, 10.503, 11.156], [0.257, 8.448, 12.447], [4.353, 1.982, 8.264], [0.433, 1.247, 6.202], [5.031, 0.62, 6.155], [8.786, 10.09, 6.592], [10.163, 9.83, 11.904], [4.972, 8.709, 10.458], [3.312, 8.381, 12.69], [1.553, 7.498, 9.096], [9.752, 8.802, 6.329], [9.444, 0.815, 5.74], [1.853, 4.984, 5.763], [2.821, 3.977, 11.587], [0.194, 5.12, 10.403], [3.195, 7.684, 14.15], [0.724, 0.548, 12.056], [2.507, 4.239, 16.036], [7.942, 0.744, 13.603], [5.478, 2.336, 10.525], [0.121, 3.906, 9.333], [8.699, 10.322, 8.207], [7.513, 8.31, 9.553], [6.542, 4.815, 11.106], [6.172, 5.29, 13.874], [0.39, 6.581, 9.75], [1.562, 1.725, 9.842], [2.088, 3.343, 7.697], [1.398, 4.809, 11.497], [8.292, 9.763, 9.639], [4.588, 3.097, 9.392], [8.041, 2.765, 10.597], [6.857, 1.479, 12.635], [5.295, 6.881, 6.728], [6.032, 9.306, 17.631], [7.696, 0.517, 23.144], [7.368, 9.267, 21.331], [4.593, 5.832, 19.022], [7.227, 0.492, 17.91], [3.423, 7.566, 19.447], [10.137, 0.522, 23.093], [4.84, 9.274, 21.134], [5.99, 7.472, 19.439], [10.165, 2.156, 15.753], [1.006, 4.017, 21.619], [2.445, 4.016, 23.146], [4.887, 7.522, 23.093], [8.842, 5.767, 22.719], [8.731, 7.516, 19.127], [7.696, 4.017, 23.148], [2.119, 2.267, 21.332], [9.921, 2.279, 19.055], [7.197, 7.445, 17.766], [8.991, 1.781, 14.244], [7.229, 4.012, 17.717], [5.991, 0.516, 19.522], [2.446, 0.516, 23.146], [2.211, 8.533, 15.131], [-0.013, 6.393, 14.637], [0.751, 0.492, 19.354], [7.368, 2.268, 21.332], [3.591, 5.766, 22.72], [3.592, 9.266, 22.719], [6.256, 4.019, 21.621], [5.917, 4.059, 19.477], [9.99, 5.719, 18.904], [9.84, 9.217, 18.983], [2.118, 9.267, 21.331], [3.42, 4.17, 18.901], [5.999, 5.69, 17.471], [-0.087, 4.015, 15.28], [0.771, 4.051, 19.458], [8.789, 1.928, 17.24], [7.183, 7.562, 15.654], [6.126, 2.208, 17.658], [0.98, 5.752, 17.401], [4.605, 2.33, 19.017], [1.005, 0.517, 21.62], [8.842, 2.268, 22.721], [10.137, 4.022, 23.09], [10.091, 2.274, 21.135], [0.737, 7.493, 19.448], [7.697, 7.517, 23.145], [1.006, 7.517, 21.618], [8.842, 9.267, 22.72], [2.446, 7.516, 23.144], [10.09, 9.276, 21.134], [10.09, 5.776, 21.134], [4.588, 9.322, 19.065], [0.637, 9.019, 17.378], [8.474, 9.323, 17.267], [2.151, 7.579, 17.888], [2.118, 5.766, 21.331], [2.131, 0.631, 17.81], [6.256, 7.517, 21.62], [3.495, 0.574, 19.381], [6.255, 0.517, 21.619], [8.594, 5.771, 17.314], [7.369, 5.766, 21.333], [10.137, 7.522, 23.09], [8.774, 3.95, 19.086], [3.591, 2.266, 22.721], [4.841, 2.273, 21.137], [4.886, 4.021, 23.092], [4.887, 0.519, 23.092], [4.84, 5.776, 21.136], [9.78, 8.961, 14.912], [6.388, 7.209, 13.885], [0.804, 2.506, 17.565], [3.619, 6.395, 17.249], [8.148, 9.05, 15.523], [2.062, 3.858, 17.74], [8.178, 7.148, 13.47], [8.698, 0.454, 19.293], [0.809, 9.393, 15.624], [2.533, 2.473, 12.175], [4.736, 7.462, 14.702], [1.217, 5.317, 15.356], [4.4, 5.278, 15.528], [7.242, 3.871, 15.82], [9.839, 7.654, 13.654], [3.28, 2.177, 17.479], [2.625, 6.144, 14.381], [1.036, 0.616, 15.84], [8.495, 5.327, 14.949], [3.16, 9.371, 17.576]]}, "run_times": ["melt and quench of 2 cells with the learned potential PET-MAD, 64 runs (164 atoms): 2,008 to 5,995 s each on 4 vCPUs (AMD EPYC, Intel Xeon).", "r²SCAN relaxation, 128 runs (164 atoms): 88 to 833 s each on 16 vCPUs (AMD EPYC, Intel Xeon).", "HSE06 single point, 4 runs (164 atoms): 411 to 614 s each on 16 vCPUs (AMD EPYC)."]}